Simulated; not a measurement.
{"formula": "Mn2PtSb6", "space_group": "P-31m", "property": "relaxed structure and formation energy", "method": {"name": "r²SCAN", "program": "dft", "known_error": "On magnetic metals in our tests, it missed measured formation enthalpies by 0.08 eV per atom and volumes by 2% on average. Its competing phases and elements may have used any of our builds. Put on one zero, their energies agreed within 0.13 meV per atom in nine of ten, but about one magnetic run in fifty ended in another state."}, "notes": ["A learned potential took the relaxation's first steps, and DFT finished it. No distortion of lower symmetry was looked for, except any that an order of spins or orbitals brings, so the crystal may be unstable against one.", "The values with spin–orbit coupling rest on a further run, with no atom moved and the spins started along c. All the others leave it out.", "The hull is built from a list of measured and predicted phases of these elements, in the same method. Most of those were relaxed by a learned potential and then loosely by DFT, which in a few left the potential's cell as it was.", "In our tests the cohesive energies of 22 transition metals missed by 0.4 eV per atom on average, and a compound carries its elements' errors in proportion.", "The states at the Fermi level are averaged over about 0.1 eV.", "The formation energy is relative to antiferromagnetic δ-Mn (lower in r²SCAN than its usual form), fcc Pt and rhombohedral Sb.", "Our list of phases has no other structure of this formula, so none was compared.", "r²SCAN can give a metal moments that are too large, or that the real one lacks, and can choose the wrong order."], "structure": {"cell": {"a": 6.813, "c": 5.404}, "sites": [["Mn", "2c", "1/3", "2/3", 0], ["Pt", "1b", 0, 0, 0.5], ["Sb", "6k", 0.3595, 0, 0.283]], "relaxed_in": "r²SCAN", "before_relaxation": {"source": "a calculated one from the Alexandria database", "space_group": "P-31m", "cell": {"a": 6.669, "c": 5.533}, "sites": [["Mn", "2c", "1/3", "2/3", 0], ["Pt", "1b", 0, 0, 0.5], ["Sb", "6k", 0.3622, 0, 0.2763]]}}, "values": {"formation_energy_eV_per_atom": -0.144, "energy_above_hull_meV_per_atom": 137, "cohesive_energy_eV_per_atom": 3.19, "band_gap_eV": 0.0, "states_at_fermi_level_per_eV_per_atom": 0.33, "unenhanced_sommerfeld_coefficient_mJ_per_K2_per_mol_of_atoms": 0.77, "density_g_per_cm3": 7.92, "volume_Å3_per_atom": 24.14, "magnetic_order": "antiferromagnetic", "kind_of_order_is_decided_in_this_method": true, "net_moment_μB_per_formula_unit": 0.0, "formation_energy_with_spin_orbit_eV_per_atom": -0.138, "band_gap_with_spin_orbit_eV": 0.0, "states_at_fermi_level_with_spin_orbit_per_eV_per_atom": 0.32, "dimensions_of_bonding": 3, "is_polar": false, "nearest_neighbours_Å": {"Mn–Sb": 2.67, "Pt–Sb": 2.72}, "neighbours": {"Mn": "6 Sb at 2.67 Å [octahedron, angles 85 to 94°]", "Pt": "6 Sb at 2.72 Å [octahedron, angles 77 to 103°]", "Sb": "2 Mn at 2.67 Å, 1 Pt at 2.72 Å and 1 Sb at 3.03 Å"}, "shortest_distances_of_other_pairs_Å": {"Mn–Mn": 3.93}, "lowest_mixture_of_other_formulas": [{"formula": "MnSb", "space_group": "P6_3/mmc", "share_of_atoms": 0.444, "formation_energy_eV_per_atom": -0.235, "structure_is_from": "the Materials Project"}, {"formula": "PtSb2", "space_group": "Pa-3", "share_of_atoms": 0.333, "formation_energy_eV_per_atom": -0.53, "structure_is_from": "the Materials Project"}, {"formula": "Sb", "share_of_atoms": 0.222}], "energy_above_that_mixture_meV_per_atom": 137}, "run_times": {"relaxation_and_ground_state": ["The learned potential PET-OMat, first guess at the structure, which DFT may not use (9 atoms): 8 s on 4 vCPUs (Intel Xeon).", "r²SCAN single point, 4 runs (9 atoms, spin-polarised): from 13 s (4×4×4 k-mesh) to 34 s (252 k-points, light settings) on 4 vCPUs (Intel Xeon), summing to 89 s.", "r²SCAN single point, 8 runs (spin-polarised): from 10 s to 22 s (both of those: 18 atoms, 144 k-points, light settings) on 16 vCPUs (AMD EPYC), summing to 2.0 min.", "r²SCAN relaxation, 3 runs (spin-polarised): from 12 s (9 atoms, 252 k-points, 6 steps) to 32 s (18 atoms, 144 k-points, 5 steps) on 16 vCPUs (AMD EPYC), summing to 58 s.", "r²SCAN single point with band energies (18 atoms, 320 k-points, bands at 72 k-points, spin-polarised): 32 s on 16 vCPUs (AMD EPYC).", "r²SCAN single point with density of states (18 atoms, 48 k-points, 384-point k-mesh for the density of states, spin-polarised): 29 s on 16 vCPUs (Intel Xeon).", "r²SCAN+SOC single point with density of states (18 atoms, 48 k-points, 384-point k-mesh for the density of states): 53 s on 16 vCPUs (AMD EPYC).", "Together these used 84 vCPU-minutes."]}}